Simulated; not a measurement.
{"formula": "Sc3TiCo8", "space_group": "R3m", "property": "magnetocrystalline anisotropy and orbital moments", "method": {"name": "r²SCAN with spin–orbit coupling, in the projected form, by second variation, summed by tetrahedra, without the spins' canting", "program": "dft", "known_error": "On 20 ferromagnetic metals in our tests, given their measured structures and orders, it had the measured easy direction for 16 and the anisotropy constant within a factor of two for 10, but another order can reverse its sign. r²SCAN has no unique form for spins that can tilt. On 60 random magnets with small cells, in the DFT code but with smearing, older PAW data and coarser k-meshes, the spin–orbit part in its multicollinear form, which we trust less, differed from the projected form's by a median of 21%, and had the other sign for 6."}, "notes": ["The anisotropy is for 0 K, and includes the dipolar energy. We haven't tested the orbital moments against measurements.", "The remaining notes are on the crystal's structure and ground state.", "r²SCAN puts the magnetic metals Cr, Fe and Co too low in energy beside many of their compounds, so one that has been made can seem unstable, most of all where that element is among its competing phases.", "r²SCAN can give a metal moments that are too large, or that the real one lacks, and can choose the wrong order."], "structure": {"cell": {"a": 4.84, "c": 23.693}, "sites": [["Sc", "3a", 0, 0, 0], ["Sc", "3a", 0, 0, 0.1259], ["Sc", "3a", 0, 0, 0.5017], ["Ti", "3a", 0, 0, 0.6258], ["Co", "3a", 0, 0, 0.3133], ["Co", "3a", 0, 0, 0.8131], ["Co", "9b", 0.1656, 0.8344, 0.8979], ["Co", "9b", 0.1676, 0.8324, 0.3953]], "relaxed_in": "r²SCAN", "starting_structure": "a calculated one from the Alexandria database"}, "values": {"anisotropy_constant_MJ_per_m3": -0.09, "anisotropy_energy_meV_per_magnetic_atom": -0.01, "easy_plane_at_right_angles_to": "c", "direction_is_clear_of_the_k_point_error": true, "field_that_turns_it_out_of_the_plane_T": 0.39, "spin_magnetisation_T": 0.59, "orbital_moments_μB": {"spins along c": {"Sc1": -0.016, "Sc2": -0.014, "Sc3": -0.014, "Ti": -0.033, "Co1": 0.084, "Co2": 0.08, "Co3": 0.073, "Co4": 0.072}, "spins along a": {"Sc1": -0.016, "Sc2": -0.014, "Sc3": -0.015, "Ti": -0.033, "Co1": 0.07, "Co2": 0.072, "Co3": 0.077, "Co4": 0.076}}}, "ground_state": {"method": "r²SCAN", "program": "dft", "energy_above_hull_meV_per_atom": 21, "magnetic_order": "ferrimagnetic"}, "notes_on_the_results": {"notes": ["In the calculated order, spins are parallel out to 2.44 Å, and opposed in all of the Co4–Ti pairs at 2.80 Å and in all of the Co3–Ti pairs at 2.82 Å. An element's sites are numbered as they come in the structure. The real crystal's pattern can be another.", "Spin–orbit coupling is added to the collinear state by second variation. In r²SCAN the spin moments within atomic spheres are Sc1 −0.39, Sc2 −0.41, Sc3 −0.40, Ti −0.95, Co1 1.56, Co2 1.52, Co3 1.53, Co4 1.53 μB. The magnetic atoms are taken to be those of Ti, Co1, Co2, Co3 and Co4.", "The spins lie in the plane at right angles to c. Along c they cost 0.0100 meV per magnetic atom more, so K = −0.090 MJ/m³, to within about 0.023 from the k-points and how they are summed.", "In meV per magnetic atom, the energy along a less that along c is made of −0.0070 from spin–orbit coupling in second variation with smearing, −0.0031 from removing the smearing and +0.0000 from the dipolar fields between the atoms (without a sample's shape). Half the change in each element's spin–orbit energy is Sc −0.0001, Ti +0.0001, Co −0.0068. That splits what two elements cause together equally between them, and would add up to the first part if second order were exact.", "Orbital moments are means over a site's atoms, projected on orthogonalised (Löwdin) atomic orbitals, in second variation, and positive where parallel to the atom's spin.", "As a magnet it has no easy axis, and so no magnetic hardness.", "The dipolar part is summed over the spin density of the run without spin–orbit coupling. It leaves out each atom's field on itself, taking an atom to be all the points that lie nearest to it.", "In its projected form, r²SCAN sees the spin density only along the direction that is being tested, so a tilt of the spins away from that direction has no exchange field. Symmetry lets the spins cant when they lie along some of these directions. The projected form leaves out the energy of that canting, which can exceed the whole anisotropy, and reverse its sign.", "The finest k-mesh has 2,048 points. The directions' energies are summed on it by tetrahedra, which have no smearing but converge more slowly with the k-mesh. The density, the spin and orbital moments and the elements' shares have a Gaussian smearing of 0.1 eV. The PAW data and the cutoff, of 561 eV, are the defaults of the DFT code."]}, "run_times": {"this_property": ["r²SCAN single point (12 atoms, 256 k-points, spin-polarised): 50 s on 4 vCPUs (Intel Xeon).", "NumPy and SciPy, dipolar sum over the spin density: 8 s on 4 vCPUs (Intel Xeon).", "r²SCAN single point with force-theorem magnetic anisotropy, continued from the converged state (12 atoms, 256 k-points, 2,048-point k-mesh for the non-self-consistent bands, spin-polarised): 7.2 min on 4 vCPUs (Intel Xeon).", "Together these used 33 vCPU-minutes."]}}